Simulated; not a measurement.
{"material": "amorphous Al₆₃Si₂₇B₁₀ oxide", "family": "silicate glasses and oxynitrides", "design": {"base": "Al", "second": "Si", "second_percent": 27, "third": "B", "third_percent": 10, "fourth": null, "fourth_percent": 0, "nitrogen": 0}, "nominal_atomic_percent": {"Al": 23.91, "B": 3.8, "O": 62.05, "Si": 10.25}, "method": "One cell of this glass, which learned potentials quenched from the melt and DFT then relaxed. One cell's values scatter about the glass's. Springs kept the hot anions from pairing. So fast a quench leaves more disorder than a real glass has, and the composition may really crystallise or unmix. VASP then calculated the cells in r²SCAN+rVV10 at one k-point, without spin. A cell counts as relaxed if no force is over 0.15 eV/Å. A learned potential proposes how the ions follow a strain or a field, and directions in which it slides are pinned. That can leave one cell's modulus a fifth too high. The moduli are Voigt's averages, an upper bound. Neighbours are counted within 1.32 times the cation's usual distance to its three nearest anions, and their means are over the cations. The mean bond length averages each kind of bond's median. The formation energy is from the elements' crystals and molecules, whose runs had their own cutoff and k-meshes, with no correction. The electrons' responses are plain r²SCAN's. The spectrum is of independent electrons on a finer mesh, with the empty bands raised by HSE06's shift. Tauc's line is fitted where α is 30,000 to 200,000 per cm, and no gap is given where it ends well below the cells' lowest transitions. The index is at 633 nm, from ε∞ in a finite field, with that spectrum's dispersion.", "check_against_measurements": {"summary": "Against measurements on dense films and bulk glasses of oxides and oxynitrides, this method's mean error, and its root-mean-square error in a change, were: density 1% low and 5% (45 cases); Young's modulus 18% low and 21% (29 cases); index 1% high and 3% (34 cases); dielectric constant κ 3% low and 37% (76 cases); Tauc gap 13% low and 23% (31 cases, and 1 with no value). Over amorphous materials of all sorts, they were 1% high and 2% for 50 bond lengths, and 1% high and 13% for 53 coordination numbers. No formation energy or thermal conductivity was compared.", "properties": {"density": {"bar": "met", "least_change_taken_as_resolved": "12%"}, "Young's modulus": {"bar": "missed, with an error in a change of 21% (23% among films), against a bar of 11% and 64% for predicting no change", "least_change_taken_as_resolved": "26%"}, "refractive index": {"bar": "missed, with an error in a change of 4.1% among films, against a bar of 3.5% and 19% for predicting no change", "least_change_taken_as_resolved": "7%"}, "dielectric constant κ": {"bar": "missed, with an error in a change of 37% (45% among films), against a bar of 15% and 90% for predicting no change", "least_change_taken_as_resolved": "45%"}, "Tauc gap": {"bar": "missed, with an error in a change of 23%, against a bar of 9% and 39% for predicting no change", "least_change_taken_as_resolved": "26%"}, "mean bond length": {"bar": "missed, with an error in a change of 2.7% among films, against a bar of 2% and 22% for predicting no change", "least_change_taken_as_resolved": "4%"}, "mean coordination number": {"bar": "missed, with an error in a change of 13% (15% among films), against a bar of 10% and 69% for predicting no change", "least_change_taken_as_resolved": "17%"}}}, "atoms_in_the_cell": {"Al": 24, "B": 4, "O": 62, "Si": 10}, "density_g_per_cm3": 2.84, "youngs_modulus_gpa": 122.838, "mean_coordination": 4.263, "mean_bond_length_angstrom": 1.738, "formation_energy_ev_per_atom": -3.02, "bulk_modulus_gpa": 95.957, "shear_modulus_gpa": 47.736, "failures": [], "structure_from_the_learned_potential": {"cubic_cell_side_angstrom": 10.472, "positions_angstrom": {"Al": [[3.967, 3.259, 7.561], [6.673, 1.797, 8.4], [4.462, 3.663, 10.322], [9.679, 6.789, 2.305], [8.201, 0.459, 0.224], [0.547, 0.502, 1.104], [1.531, 4.55, 9.094], [0.59, 0.729, 6.593], [4.919, 0.649, 0.126], [2.612, 7.329, 9.682], [7.107, 5.071, 9.199], [6.891, 8.007, 5.536], [9.076, 3.855, 1.081], [10.314, 8.599, 9.913], [8.364, 0.001, 3.681], [3.503, 2.733, 2.294], [6.872, 4.935, 1.77], [1.794, 5.101, 1.521], [4.315, 7.747, 4.414], [7.888, 8.476, 1.286], [1.195, 0.863, 3.934], [1.118, 6.793, 4.488], [2.637, 5.887, 6.489], [0.911, 3.665, 4.704]], "B": [[4.088, 1.189, 3.835], [0.235, 9.217, 3.228], [0.551, 3.075, 2.481], [6.633, 7.189, 2.939]], "O": [[4.38, 0.213, 4.773], [9.381, 5.335, 7.083], [0.874, 6.016, 2.705], [1.357, 5.165, 5.293], [4.752, 2.306, 3.52], [9.447, 0.182, 6.797], [0.347, 7.379, 6.024], [1.806, 3.438, 3.129], [4.835, 9.91, 1.328], [2.835, 7.101, 5.111], [2.833, 1.135, 3.175], [3.837, 0.173, 9.316], [6.624, 1.02, 10.032], [0.406, 3.822, 1.271], [1.861, 0.009, 5.446], [3.333, 7.179, 8.002], [6.928, 4.683, 7.511], [0.673, 2.07, 5.335], [8.356, 2.264, 8.213], [8.628, 5.48, 1.602], [1.67, 8.899, 9.708], [3.505, 1.812, 6.69], [0.008, 7.944, 3.574], [4.421, 2.182, 0.82], [7.656, 6.515, 5.615], [5.483, 8.597, 8.657], [1.413, 0.522, 8.079], [1.858, 0.996, 0.169], [7.989, 4.015, 5.142], [9.889, 10.286, 10.373], [6.051, 4.615, 0.174], [5.328, 2.895, 8.67], [10.13, 10.227, 4.005], [8.066, 10.199, 1.929], [7.274, 6.772, 9.259], [3.597, 9.585, 7.041], [8.156, 1.613, 4.166], [7.696, 3.395, 2.341], [3.758, 7.975, 2.797], [9.107, 2.145, 0.267], [5.169, 7.838, 6.144], [6.03, 7.973, 3.974], [8.63, 4.325, 9.823], [7.691, 9.156, 10.042], [3.373, 4.296, 1.349], [3.778, 4.637, 6.58], [6.208, 5.855, 3.01], [0.359, 1.672, 2.44], [1.009, 9.662, 2.224], [9.599, 7.872, 0.889], [3.121, 3.831, 9.1], [6.704, 0.63, 7.113], [1.318, 5.724, 7.788], [7.667, 9.615, 5.104], [6.204, 7.786, 1.55], [7.655, 8.695, 7.335], [9.956, 3.611, 3.543], [1.686, 5.88, 10.344], [3.921, 7.539, 0.263], [10.036, 7.548, 8.568], [8.07, 7.568, 2.869], [0.363, 3.28, 8.891]], "Si": [[4.595, 8.337, 1.471], [10.405, 6.582, 7.333], [7.931, 5.137, 6.339], [8.352, 3.139, 3.859], [2.243, 0.086, 9.374], [4.407, 8.304, 7.508], [7.05, 8.266, 8.832], [7.943, 10.219, 6.638], [3.377, 0.354, 6.071], [9.329, 2.939, 9.237]]}}, "structure_relaxed_by_dft": {"cubic_cell_side_angstrom": 10.471, "positions_angstrom": {"Al": [[3.972, 3.262, 7.561], [6.663, 1.788, 8.403], [4.456, 3.667, 10.321], [9.676, 6.782, 2.303], [8.203, 0.461, 0.232], [0.56, 0.494, 1.102], [1.528, 4.555, 9.09], [0.594, 0.712, 6.57], [4.919, 0.654, 0.128], [2.61, 7.328, 9.683], [7.103, 5.072, 9.2], [6.889, 8.01, 5.542], [9.079, 3.85, 1.081], [10.31, 8.595, 9.911], [8.354, 10.468, 3.681], [3.503, 2.747, 2.291], [6.866, 4.924, 1.767], [1.789, 5.099, 1.518], [4.315, 7.741, 4.426], [7.887, 8.469, 1.287], [1.211, 0.84, 3.905], [1.118, 6.781, 4.487], [2.638, 5.878, 6.485], [0.912, 3.654, 4.7]], "B": [[4.105, 1.217, 3.839], [0.239, 9.214, 3.236], [0.556, 3.068, 2.47], [6.635, 7.184, 2.945]], "O": [[4.398, 0.242, 4.783], [9.378, 5.323, 7.088], [0.871, 6.002, 2.713], [1.361, 5.151, 5.294], [4.754, 2.349, 3.525], [9.444, 0.184, 6.788], [0.331, 7.369, 6.009], [1.811, 3.439, 3.124], [4.842, 9.918, 1.333], [2.834, 7.094, 5.116], [2.849, 1.146, 3.167], [3.836, 0.17, 9.319], [6.626, 1.011, 10.033], [0.41, 3.825, 1.261], [1.869, 10.462, 5.425], [3.331, 7.183, 8.009], [6.915, 4.68, 7.515], [0.69, 2.056, 5.325], [8.343, 2.263, 8.208], [8.627, 5.473, 1.608], [1.666, 8.901, 9.711], [3.48, 1.821, 6.696], [0.019, 7.939, 3.566], [4.416, 2.185, 0.819], [7.656, 6.519, 5.628], [5.486, 8.603, 8.661], [1.407, 0.503, 8.061], [1.847, 1.014, 0.151], [7.985, 4.018, 5.14], [9.891, 10.28, 10.384], [6.045, 4.615, 0.171], [5.322, 2.884, 8.677], [10.116, 10.225, 4.005], [8.068, 10.194, 1.93], [7.276, 6.769, 9.259], [3.604, 9.591, 7.037], [8.147, 1.609, 4.169], [7.694, 3.386, 2.335], [3.761, 7.988, 2.812], [9.105, 2.145, 0.262], [5.169, 7.842, 6.146], [6.027, 7.965, 3.981], [8.622, 4.321, 9.823], [7.696, 9.155, 10.045], [3.373, 4.307, 1.344], [3.797, 4.645, 6.588], [6.21, 5.846, 3.011], [0.364, 1.667, 2.426], [1.041, 9.688, 2.257], [9.604, 7.867, 0.889], [3.122, 3.842, 9.097], [6.694, 0.626, 7.114], [1.318, 5.731, 7.785], [7.659, 9.613, 5.102], [6.203, 7.786, 1.554], [7.651, 8.697, 7.335], [9.953, 3.598, 3.541], [1.68, 5.883, 10.344], [3.915, 7.548, 0.269], [10.026, 7.554, 8.562], [8.075, 7.567, 2.873], [0.359, 3.29, 8.877]], "Si": [[4.594, 8.345, 1.477], [10.396, 6.582, 7.33], [7.923, 5.133, 6.343], [8.343, 3.136, 3.859], [2.24, 0.087, 9.363], [4.406, 8.308, 7.513], [7.051, 8.266, 8.836], [7.938, 10.219, 6.634], [3.378, 0.361, 6.069], [9.324, 2.937, 9.228]]}}, "run_times": ["melt and quench on the learned potential PET-MAD-S 1.6 (with VASP's single points, to correct its pressure), 6 runs (98 to 100 atoms): 4,130 to 4,429 s each on 4 vCPUs (AMD EPYC).", "r²SCAN+rVV10 relaxation in VASP, 6 runs (98 to 100 atoms): 281 to 1,185 s each on 16 vCPUs (AMD EPYC, Intel Xeon).", "r²SCAN response to a field in VASP, 4 runs (98 to 100 atoms): 886 to 1,063 s each on 16 vCPUs (AMD EPYC).", "r²SCAN+rVV10 force constants in VASP, 4 runs (98 to 100 atoms): 498 to 655 s each on 16 vCPUs (AMD EPYC, Intel Xeon).", "r²SCAN+rVV10 elastic constants in VASP, 6 runs (98 to 100 atoms): 412 to 869 s each on 16 vCPUs (AMD EPYC, Intel Xeon).", "HSE06 levels in VASP, 4 runs (98 to 100 atoms): 75 to 205 s each on 16 vCPUs (AMD EPYC, Intel Xeon).", "r²SCAN optical spectrum in VASP, 4 runs (98 to 100 atoms): 246 to 509 s each on 16 vCPUs (AMD EPYC, Intel Xeon)."]}